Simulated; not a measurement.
{"subject": "Diffusion of H as an interstitial, at charge +1, along the (100) twin boundary of HfO2 (monoclinic)", "series": ["Interstitials diffusing along the (100) twin boundary of HfO2 (monoclinic), in which the moving element or its charge changes", "Diffusion of H as an interstitial, at charge +1, along grain boundaries of HfO2 (monoclinic), in which the boundary changes"], "method": "Plane-wave PAW r²SCAN, at a cutoff of 540 eV, with no spin–orbit coupling, zero-point energy, tunnelling or entropy. The periodic cell has 288 sites and one defect, 10.6 Å from its images. Its size is fixed, as are the atoms at its second boundary, 15.1 Å away. The perfect crystal's cell has 240 sites, and meshes that are about as dense. A learned potential proposed the defect's forms and the hops between them, some of several atoms at once, within about 4.5 Å of the boundary. An optimiser of ours then relaxed on r²SCAN's forces the forms that might be lowest, and the forms and saddles of the lowest routes, aiming at 0.03 eV/Å, on 2 k-points and with a Gaussian smearing of 0.01 eV. Those runs had no spin. Hops in which atoms pass from site to site in a ring round the cell were left out. Each relaxed hop was traced from end to end, in steps that move no atom by more than about 0.7 Å, so a short one may have no points but its ends and its top. No frequencies were calculated. Each energy is a single point on 2 k-points, with a search for lower electronic states, extrapolated from a smearing of 0.01 eV. In the hybrids that search is the program's lighter one. The other methods are such single points on r²SCAN's deciding structures, on 2 k-points, scaled to their own volume of HfO2: HSE06 (510 eV, lengths × 1), DD-PBE0 (510 eV, lengths × 1.001) and PBEsol (510 eV, lengths × 0.9974). Lengths, charges and moments are r²SCAN's. DD-PBE0 is a dielectric-dependent hybrid, whose share of exact exchange, 0.22, is one over r²SCAN's electronic permittivity of the host. The cell's charge is fixed, on a uniform background, with no correction for its images. Levels are means over the k-points, counted from the perfect crystal's valence edge. One with little share near the defect is the host's. The cell's charge bends the bands, and so shifts them by tenths of an eV or more. A route is a chain of hops that carries H on without end, at least partly along the named direction, and its migration barrier is its highest point over that defect's lowest form. Each migration barrier counts from the lowest state in its own cell, so where the boundary binds the mover it can have a higher one than the crystal and still carry more.", "known_errors": "In random cases with a gap, a second search, twice as hard and on another potential, changed the easiest direction's value by 0.14 eV on average (10% of the mean value), and by over 0.1 eV in 2 of 12, and the other direction's by 0.05 eV on average (3% of the mean value), and by over 0.1 eV in 1 of 10. In tests, mostly of metals' grain boundaries, a new search in a cell of about twice the area changed the easiest direction's value by 0.15 eV on average (8% of the mean value), and by over 0.1 eV in 7 of 12, and the other direction's by 0.13 eV on average (6% of the mean value), and by over 0.1 eV in 3 of 11. One ordered boundary or interface at 0 K isn't a real one, which is more disordered and has many routes.", "lab_check": "This sort missed its lab check, of migration barriers in oxides. The mean error of r²SCAN was 2.69 eV for 6 measured activation energies, none in HfO₂ (75% of their size, with all of ours too low). Differences between movers in one oxide were off by 2.33 eV, or 166% of their measured size. A measured one can include the cost of forming the defect, which a migration barrier doesn't.", "clean_boundary": {"method": "r²SCAN", "crystal": "monoclinic", "disorientation_deg": 180.0, "energy_J_m2": 0.073, "excess_volume_A": 0.02, "work_of_separation_J_m2": 3.77, "roomiest_hole_radius_A": 2.03, "roomiest_hole_radius_in_the_bulk_A": 2.03, "repeat_in_coincidence_cells": 1, "found_by": "A search of 1,603 trials on interatomic potentials, ranked by the learned PET-MAD, varied the grains' slide, the boundary's number of atoms and its repeat, at the crystal's composition. r²SCAN relaxed the lowest candidates, and this is the lowest of those that ended soundly, or the simplest that ties with it."}, "gap_of_the_perfect_crystal_eV": {"r²SCAN": 4.59, "HSE06": 5.68, "DD-PBE0": 6.15, "PBEsol": 4.0}, "in_the_perfect_crystal": [{"defect": "H as an interstitial", "searched": {"PET-MAD": {"starts": 88, "forms": 6, "paths": 72}, "r²SCAN": {"forms": 5, "paths": 2}}, "forms": [{"form": "A", "H": {"neighbours_A": {"O": [0.98]}, "next_atom_beyond_those_A": 1.94, "Voronoi_volume_A3": 8.5, "Bader_charge_e": 0.59}, "levels": {"r²SCAN": {"highest_filled": {"eV": 0.03, "share_near_the_defect": 0.03}, "lowest_empty": {"eV": 4.73, "share_near_the_defect": 0.13}}, "HSE06": {"highest_filled": {"eV": 0.04, "share_near_the_defect": 0.03}, "lowest_empty": {"eV": 5.85, "share_near_the_defect": 0.13}}}, "over_the_lowest_form_eV": {"r²SCAN": 0.0}}, {"form": "B", "H": {"neighbours_A": {"O": [0.97]}, "next_atom_beyond_those_A": 2.08, "Voronoi_volume_A3": 8.5, "Bader_charge_e": 0.59}, "levels": {"r²SCAN": {"highest_filled": {"eV": 0.03, "share_near_the_defect": 0.03}, "lowest_empty": {"eV": 4.74, "share_near_the_defect": 0.09}}}, "over_the_lowest_form_eV": {"r²SCAN": 0.07}}], "main_hops": [{"hop": 1, "between_forms": ["A", "B"], "atoms_that_move_A": [["H", 2.07]], "H_at_the_top": {"neighbours_A": {"O": [1.19, 1.25]}, "next_atom_beyond_those_A": 2.12, "Voronoi_volume_A3": 7.7, "Bader_charge_e": 0.59}, "levels": {"r²SCAN": {"highest_filled": {"eV": 0.03, "share_near_the_defect": 0.05}, "lowest_empty": {"eV": 4.74, "share_near_the_defect": 0.13}}}, "top_over_its_two_ends_eV": {"r²SCAN": [0.41, 0.35]}, "top_over_the_lowest_form_eV": {"r²SCAN": 0.41}}, {"hop": 2, "between_forms": ["A", "B"], "atoms_that_move_A": [["H", 2.32]], "H_at_the_top": {"neighbours_A": {"O": [0.98]}, "next_atom_beyond_those_A": 1.95, "Voronoi_volume_A3": 7.6, "Bader_charge_e": 0.6}, "levels": {"r²SCAN": {"highest_filled": {"eV": 0.03, "share_near_the_defect": 0.05}, "lowest_empty": {"eV": 4.73, "share_near_the_defect": 0.18}}, "HSE06": {"highest_filled": {"eV": 0.04, "share_near_the_defect": 0.05}, "lowest_empty": {"eV": 5.85, "share_near_the_defect": 0.18}}}, "top_over_its_two_ends_eV": {"r²SCAN": [0.53, 0.46]}, "top_over_the_lowest_form_eV": {"r²SCAN": 0.53}}], "lowest_route_in_any_direction": {"hops_in_a_repeat": 4, "repeat_A": 5.29, "highest_hop": 2, "migration_barrier_eV": {"r²SCAN": 0.53, "HSE06": 0.53, "DD-PBE0": 0.53, "PBEsol": 0.51}}}], "at_the_boundary": [{"defect": "H as an interstitial", "searched": {"PET-MAD": {"starts": 112, "forms": 11, "paths": 148}, "r²SCAN": {"forms": 9, "paths": 5}}, "forms": [{"form": "A", "H": {"height_A": 3.18, "neighbours_A": {"O": [0.98]}, "next_atom_beyond_those_A": 1.91, "Voronoi_volume_A3": 8.6, "Bader_charge_e": 0.59}, "levels": {"r²SCAN": {"highest_filled": {"eV": 0.07, "share_near_the_defect": 0.0}, "lowest_empty": {"eV": 4.67, "share_near_the_defect": 0.21}}, "HSE06": {"highest_filled": {"eV": 0.08, "share_near_the_defect": 0.0}, "lowest_empty": {"eV": 5.78, "share_near_the_defect": 0.21}}}, "over_the_lowest_form_eV": {"r²SCAN": 0.0}}, {"form": "B", "H": {"height_A": 1.86, "neighbours_A": {"O": [0.98]}, "next_atom_beyond_those_A": 1.93, "Voronoi_volume_A3": 8.6, "Bader_charge_e": 0.59}, "levels": {"r²SCAN": {"highest_filled": {"eV": 0.06, "share_near_the_defect": 0.0}, "lowest_empty": {"eV": 4.69, "share_near_the_defect": 0.19}}, "HSE06": {"highest_filled": {"eV": 0.07, "share_near_the_defect": 0.0}, "lowest_empty": {"eV": 5.79, "share_near_the_defect": 0.19}}}, "over_the_lowest_form_eV": {"r²SCAN": 0.03}}, {"form": "C", "H": {"height_A": 2.86, "neighbours_A": {"O": [0.97]}, "next_atom_beyond_those_A": 2.08, "Voronoi_volume_A3": 8.6, "Bader_charge_e": 0.59}, "levels": {"r²SCAN": {"highest_filled": {"eV": 0.06, "share_near_the_defect": 0.0}, "lowest_empty": {"eV": 4.68, "share_near_the_defect": 0.14}}}, "over_the_lowest_form_eV": {"r²SCAN": 0.05}}, {"form": "D", "H": {"height_A": 2.21, "neighbours_A": {"O": [0.97]}, "next_atom_beyond_those_A": 2.14, "Voronoi_volume_A3": 8.6, "Bader_charge_e": 0.59}, "levels": {"r²SCAN": {"highest_filled": {"eV": 0.07, "share_near_the_defect": 0.0}, "lowest_empty": {"eV": 4.68, "share_near_the_defect": 0.15}}}, "over_the_lowest_form_eV": {"r²SCAN": 0.07}}], "main_hops": [{"hop": 1, "between_forms": ["A", "C"], "atoms_that_move_A": [["H", 1.02]], "H_at_the_top": {"height_A": 2.88, "neighbours_A": {"O": [1.22, 1.24]}, "next_atom_beyond_those_A": 2.12, "Voronoi_volume_A3": 7.7, "Bader_charge_e": 0.6}, "levels": {"r²SCAN": {"highest_filled": {"eV": 0.07, "share_near_the_defect": 0.0}, "lowest_empty": {"eV": 4.7, "share_near_the_defect": 0.19}}}, "top_over_its_two_ends_eV": {"r²SCAN": [0.32, 0.27]}, "top_over_the_lowest_form_eV": {"r²SCAN": 0.32}}, {"hop": 2, "between_forms": ["D", "B"], "atoms_that_move_A": [["H", 1.08]], "H_at_the_top": {"height_A": 2.17, "neighbours_A": {"O": [1.22, 1.24]}, "next_atom_beyond_those_A": 2.11, "Voronoi_volume_A3": 7.7, "Bader_charge_e": 0.6}, "levels": {"r²SCAN": {"highest_filled": {"eV": 0.07, "share_near_the_defect": 0.0}, "lowest_empty": {"eV": 4.68, "share_near_the_defect": 0.19}}}, "top_over_its_two_ends_eV": {"r²SCAN": [0.3, 0.34]}, "top_over_the_lowest_form_eV": {"r²SCAN": 0.36}}, {"hop": 3, "between_forms": ["D", "A"], "atoms_that_move_A": [["H", 2.0]], "H_at_the_top": {"height_A": 2.66, "neighbours_A": {"O": [1.19, 1.25]}, "next_atom_beyond_those_A": 2.12, "Voronoi_volume_A3": 7.7, "Bader_charge_e": 0.59}, "levels": {"r²SCAN": {"highest_filled": {"eV": 0.08, "share_near_the_defect": 0.0}, "lowest_empty": {"eV": 4.68, "share_near_the_defect": 0.21}}}, "top_over_its_two_ends_eV": {"r²SCAN": [0.35, 0.41]}, "top_over_the_lowest_form_eV": {"r²SCAN": 0.41}}, {"hop": 4, "between_forms": ["A", "D"], "atoms_that_move_A": [["H", 2.32]], "H_at_the_top": {"height_A": 2.19, "neighbours_A": {"O": [0.98]}, "next_atom_beyond_those_A": 1.93, "Voronoi_volume_A3": 7.6, "Bader_charge_e": 0.6}, "levels": {"r²SCAN": {"highest_filled": {"eV": 0.07, "share_near_the_defect": 0.0}, "lowest_empty": {"eV": 4.67, "share_near_the_defect": 0.28}}, "HSE06": {"highest_filled": {"eV": 0.08, "share_near_the_defect": 0.0}, "lowest_empty": {"eV": 5.77, "share_near_the_defect": 0.28}}}, "top_over_its_two_ends_eV": {"r²SCAN": [0.53, 0.46]}, "top_over_the_lowest_form_eV": {"r²SCAN": 0.53}}, {"hop": 5, "between_forms": ["B", "C"], "atoms_that_move_A": [["H", 2.33]], "H_at_the_top": {"height_A": 2.84, "neighbours_A": {"O": [0.98]}, "next_atom_beyond_those_A": 1.94, "Voronoi_volume_A3": 7.5, "Bader_charge_e": 0.6}, "levels": {"r²SCAN": {"highest_filled": {"eV": 0.06, "share_near_the_defect": 0.0}, "lowest_empty": {"eV": 4.69, "share_near_the_defect": 0.25}}, "HSE06": {"highest_filled": {"eV": 0.08, "share_near_the_defect": 0.0}, "lowest_empty": {"eV": 5.79, "share_near_the_defect": 0.25}}}, "top_over_its_two_ends_eV": {"r²SCAN": [0.51, 0.49]}, "top_over_the_lowest_form_eV": {"r²SCAN": 0.54}}], "lowest_route_along_[010]": {"hops_in_a_repeat": 4, "repeat_A": {"[010]": 5.18, "[001]": 0.0}, "highest_hop": 5, "migration_barrier_eV": {"r²SCAN": 0.54, "HSE06": 0.54, "DD-PBE0": 0.54, "PBEsol": 0.51}}, "lowest_route_along_[001]": {"hops_in_a_repeat": 4, "repeat_A": {"[010]": 0.0, "[001]": 5.29}, "highest_hop": 4, "migration_barrier_eV": {"r²SCAN": 0.53, "HSE06": 0.53, "DD-PBE0": 0.53, "PBEsol": 0.5}}}], "result": {"in the perfect crystal": {"migration_barrier_eV": {"r²SCAN": 0.53, "HSE06": 0.53, "DD-PBE0": 0.53, "PBEsol": 0.51}}, "along [010]": {"migration_barrier_eV": {"r²SCAN": 0.54, "HSE06": 0.54, "DD-PBE0": 0.54, "PBEsol": 0.51}}, "along [001]": {"migration_barrier_eV": {"r²SCAN": 0.53, "HSE06": 0.53, "DD-PBE0": 0.53, "PBEsol": 0.5}}, "easiest_direction_less_the_perfect_crystal_eV": {"r²SCAN": 0.0, "HSE06": 0.0, "DD-PBE0": 0.0, "PBEsol": 0.0}, "agreement": "In r²SCAN, HSE06, DD-PBE0 and PBEsol the difference is within 0.05 eV of zero. A charged cell gives no segregation energy, so this doesn't say whether the boundary carries more or less than the crystal. A barrier can be higher only because the defect is bound.", "log10_rates": {"about": "The common logarithm of (kT/h) exp(−E/kT), per second, with that migration barrier as E. The prefactor is assumed, and entropies and correlation are left out, so it may be off by a few powers of ten. It's for a defect that is already there.", "at_400_C": {"easiest direction": {"r²SCAN": 9.2, "HSE06": 9.2, "DD-PBE0": 9.2, "PBEsol": 9.4, "spread": 0.2}, "perfect crystal": {"r²SCAN": 9.2, "HSE06": 9.2, "DD-PBE0": 9.2, "PBEsol": 9.3, "spread": 0.1}}, "at_1000_C": {"easiest direction": {"r²SCAN": 11.3, "HSE06": 11.3, "DD-PBE0": 11.3, "PBEsol": 11.4, "spread": 0.1}, "perfect crystal": {"r²SCAN": 11.3, "HSE06": 11.3, "DD-PBE0": 11.3, "PBEsol": 11.4, "spread": 0.1}}}}, "structures": {"of": "H as an interstitial, at the boundary, relaxed in r²SCAN", "cell_A": [[10.3634, 5.2949, 0.0], [0.0, 10.5898, 0.0], [0.0, 0.0, 30.2967]], "boundary_at_z_A": 15.15, "symbols": "O O Hf Hf Hf Hf O O O O Hf Hf Hf Hf O O O O Hf Hf Hf Hf O O O O Hf Hf Hf Hf O O O O O O Hf Hf O O O O Hf Hf O O O O Hf Hf O O O O Hf Hf O O O O Hf Hf O O O O Hf Hf O O O O Hf Hf O O O O Hf Hf O O O O Hf Hf O O O O Hf Hf O O O O O O O O Hf Hf O O O O Hf Hf O O O O Hf Hf O O O O Hf Hf O O O O Hf Hf O O O O Hf Hf O O O O Hf Hf O O O O Hf Hf O O O O Hf Hf O O O O Hf Hf O O O O O O O O Hf Hf O O O O Hf Hf O O O O Hf Hf O O O O Hf Hf O O O O Hf Hf O O O O Hf Hf O O O O Hf Hf O O O O Hf Hf O O O O Hf Hf O O O O Hf Hf O O O O O O O O Hf Hf O O O O Hf Hf O O O O Hf Hf O O O O Hf Hf O O O O Hf Hf O O O O Hf Hf O O O O Hf Hf O O O O Hf Hf O O O O Hf Hf O O O O Hf Hf O O O O H", "lowest_form_A": [[1.28, 3.95, 0.27], [1.31, 1.3, 0.27], [4.97, 0.0, 1.13], [2.8, 2.65, 1.13], [2.38, 0.0, 29.16], [0.21, 2.65, 29.16], [3.9, 1.3, 30.03], [3.87, 3.95, 30.03], [1.28, 9.24, 0.27], [1.31, 6.6, 0.27], [4.97, 5.3, 1.13], [2.8, 7.95, 1.13], [2.38, 5.3, 29.16], [0.21, 7.95, 29.16], [3.9, 6.6, 30.03], [3.87, 9.24, 30.03], [6.46, 9.24, 0.27], [6.49, 6.6, 0.27], [10.15, 5.3, 1.13], [7.99, 7.95, 1.13], [7.56, 5.3, 29.16], [5.4, 7.95, 29.16], [9.08, 6.6, 30.03], [9.05, 9.24, 30.03], [6.46, 14.54, 0.27], [6.49, 11.89, 0.27], [10.15, 10.6, 1.13], [7.99, 13.24, 1.13], [7.56, 10.6, 29.16], [5.4, 13.24, 29.16], [9.08, 11.89, 30.03], [9.05, 14.54, 30.03], [4.31, 1.72, 2.19], [3.47, 4.37, 2.19], [1.73, 2.61, 2.88], [0.87, 5.26, 2.88], [2.38, 4.36, 3.92], [0.22, 1.72, 3.92], [3.85, 0.36, 4.8], [3.93, 3.0, 4.8], [1.34, 0.5, 5.32], [1.26, 3.14, 5.32], [2.81, 1.78, 6.18], [4.97, 4.43, 6.17], [4.32, 0.89, 7.23], [3.47, 3.54, 7.23], [0.86, 4.41, 7.94], [1.74, 1.77, 7.94], [2.38, 3.53, 8.95], [0.21, 0.88, 8.95], [3.86, 4.82, 9.82], [3.94, 2.17, 9.9], [1.36, 4.94, 10.38], [1.27, 2.31, 10.38], [2.77, 0.89, 11.21], [5.06, 3.64, 11.16], [3.31, 2.85, 12.24], [4.32, 0.12, 12.27], [0.93, 3.59, 12.96], [1.73, 0.95, 12.99], [0.21, 5.3, 14.02], [2.32, 2.62, 14.18], [3.89, 1.37, 14.88], [3.84, 4.0, 14.88], [1.25, 3.98, 15.45], [1.29, 1.33, 15.46], [2.8, 5.3, 16.31], [4.97, 2.65, 16.3], [4.31, 0.92, 17.33], [3.44, 3.56, 17.33], [1.71, 0.03, 18.03], [0.85, 2.68, 18.04], [0.21, 0.93, 19.09], [2.36, 3.58, 19.09], [3.92, 4.94, 19.94], [3.84, 2.3, 19.94], [1.25, 4.8, 20.46], [1.33, 2.15, 20.47], [4.96, 3.52, 21.34], [2.8, 0.87, 21.34], [4.32, 1.76, 22.37], [3.44, 4.41, 22.37], [0.86, 3.53, 23.08], [1.72, 0.88, 23.08], [0.21, 1.78, 24.12], [2.37, 4.42, 24.12], [3.92, 0.49, 24.98], [3.84, 3.14, 24.99], [1.25, 0.35, 25.51], [1.33, 3.0, 25.51], [4.96, 4.36, 26.38], [2.81, 1.71, 26.38], [3.46, 5.26, 27.42], [4.31, 2.61, 27.42], [0.87, 4.37, 28.11], [1.72, 1.72, 28.11], [4.31, 7.02, 2.19], [3.47, 9.66, 2.19], [1.73, 7.91, 2.88], [0.87, 10.55, 2.88], [2.38, 9.66, 3.92], [0.22, 7.01, 3.92], [3.85, 5.65, 4.8], [3.93, 8.3, 4.79], [1.34, 5.79, 5.32], [1.26, 8.44, 5.32], [2.81, 7.08, 6.17], [4.97, 9.73, 6.18], [4.33, 6.19, 7.22], [3.46, 8.83, 7.22], [0.86, 9.71, 7.93], [1.74, 7.06, 7.93], [2.38, 8.82, 8.95], [0.22, 6.17, 8.97], [3.84, 10.11, 9.84], [3.94, 7.48, 9.83], [1.33, 10.24, 10.36], [1.26, 7.6, 10.35], [2.81, 6.27, 11.22], [4.98, 8.9, 11.22], [3.45, 8.02, 12.27], [4.32, 5.36, 12.25], [0.87, 8.88, 12.96], [1.72, 6.24, 12.96], [0.2, 10.58, 14.02], [2.38, 7.95, 14.02], [3.9, 6.65, 14.88], [3.87, 9.3, 14.88], [1.28, 9.28, 15.41], [1.3, 6.63, 15.42], [2.8, 10.56, 16.31], [4.97, 7.94, 16.29], [4.3, 6.22, 17.33], [3.46, 8.86, 17.34], [1.72, 5.33, 18.03], [0.86, 7.98, 18.03], [0.2, 6.23, 19.08], [2.36, 8.87, 19.09], [3.91, 10.24, 19.94], [3.84, 7.59, 19.94], [1.25, 10.1, 20.47], [1.33, 7.45, 20.46], [4.96, 8.81, 21.34], [2.8, 6.16, 21.34], [4.32, 7.06, 22.37], [3.44, 9.7, 22.37], [0.86, 8.83, 23.08], [1.72, 6.18, 23.08], [0.21, 7.07, 24.12], [2.37, 9.72, 24.13], [3.92, 5.78, 24.98], [3.84, 8.43, 24.99], [1.25, 5.65, 25.51], [1.33, 8.29, 25.51], [4.96, 9.66, 26.38], [2.81, 7.01, 26.38], [3.46, 10.55, 27.42], [4.32, 7.9, 27.42], [0.87, 9.66, 28.11], [1.72, 7.02, 28.11], [9.49, 7.02, 2.19], [8.65, 9.66, 2.19], [6.91, 7.91, 2.88], [6.05, 10.55, 2.88], [7.56, 9.66, 3.92], [5.4, 7.01, 3.92], [9.03, 5.65, 4.8], [9.11, 8.3, 4.8], [6.52, 5.79, 5.32], [6.44, 8.44, 5.32], [7.99, 7.08, 6.17], [10.15, 9.73, 6.18], [9.5, 6.19, 7.22], [8.64, 8.84, 7.22], [6.04, 9.71, 7.94], [6.92, 7.07, 7.93], [7.56, 8.83, 8.96], [5.4, 6.19, 8.95], [9.03, 10.11, 9.85], [9.12, 7.47, 9.84], [6.52, 10.26, 10.36], [6.44, 7.61, 10.36], [8.0, 6.25, 11.23], [10.14, 8.89, 11.23], [8.65, 7.99, 12.29], [9.5, 5.34, 12.27], [6.05, 8.88, 12.96], [6.89, 6.21, 12.96], [5.39, 10.59, 14.02], [7.55, 7.94, 14.03], [9.07, 6.64, 14.89], [9.05, 9.29, 14.88], [6.46, 9.29, 15.42], [6.48, 6.64, 15.42], [7.97, 10.59, 16.29], [10.1, 7.94, 16.32], [9.47, 6.22, 17.35], [8.62, 8.87, 17.34], [6.89, 5.33, 18.02], [6.04, 7.98, 18.03], [5.39, 6.23, 19.09], [7.54, 8.88, 19.1], [9.1, 10.24, 19.94], [9.02, 7.59, 19.94], [6.42, 10.1, 20.47], [6.51, 7.45, 20.46], [10.14, 8.81, 21.34], [7.98, 6.17, 21.34], [9.5, 7.06, 22.37], [8.62, 9.7, 22.37], [6.04, 8.83, 23.08], [6.9, 6.18, 23.08], [5.39, 7.07, 24.12], [7.55, 9.72, 24.12], [9.1, 5.78, 24.98], [9.03, 8.43, 24.99], [6.43, 5.65, 25.51], [6.51, 8.29, 25.51], [10.14, 9.65, 26.38], [7.99, 7.01, 26.38], [8.64, 10.55, 27.42], [9.5, 7.9, 27.42], [6.06, 9.66, 28.11], [6.9, 7.02, 28.11], [9.49, 12.31, 2.19], [8.65, 14.96, 2.19], [6.91, 13.2, 2.88], [6.05, 15.85, 2.88], [7.56, 14.95, 3.92], [5.4, 12.31, 3.92], [9.03, 10.94, 4.8], [9.12, 13.59, 4.79], [6.52, 11.09, 5.32], [6.45, 13.73, 5.32], [8.0, 12.37, 6.17], [10.16, 15.02, 6.16], [9.51, 11.48, 7.23], [8.65, 14.12, 7.21], [6.05, 15.01, 7.94], [6.92, 12.36, 7.92], [7.58, 14.11, 8.94], [5.4, 11.47, 8.96], [9.03, 15.41, 9.84], [9.12, 12.75, 9.84], [6.52, 15.55, 10.36], [6.47, 12.91, 10.34], [7.99, 11.53, 11.23], [10.14, 14.18, 11.22], [8.62, 13.29, 12.27], [9.5, 10.63, 12.28], [5.99, 14.12, 12.96], [6.91, 11.51, 12.97], [5.37, 15.89, 14.02], [7.55, 13.23, 14.02], [9.07, 11.94, 14.88], [9.04, 14.59, 14.88], [6.45, 14.58, 15.4], [6.48, 11.94, 15.42], [7.97, 15.88, 16.29], [10.14, 13.23, 16.29], [9.49, 11.51, 17.33], [8.63, 14.16, 17.33], [6.89, 10.63, 18.03], [6.04, 13.28, 18.03], [5.39, 11.52, 19.09], [7.55, 14.17, 19.08], [9.1, 15.53, 19.94], [9.02, 12.89, 19.94], [6.43, 15.4, 20.46], [6.51, 12.75, 20.46], [10.14, 14.11, 21.34], [7.98, 11.46, 21.34], [9.5, 12.35, 22.37], [8.62, 15.0, 22.37], [6.04, 14.12, 23.08], [6.9, 11.47, 23.08], [5.4, 12.37, 24.12], [7.55, 15.01, 24.12], [9.1, 11.08, 24.98], [9.03, 13.73, 24.99], [6.43, 10.94, 25.51], [6.51, 13.59, 25.51], [10.14, 14.95, 26.38], [7.99, 12.3, 26.38], [8.64, 15.85, 27.42], [9.5, 13.2, 27.42], [6.06, 14.96, 28.11], [6.9, 12.31, 28.11], [2.55, 3.4, 11.97]], "top_of_the_easiest_route_A": [[1.28, 3.95, 0.27], [1.31, 1.3, 0.27], [4.97, 0.0, 1.13], [2.8, 2.65, 1.13], [2.38, 0.0, 29.16], [0.21, 2.65, 29.16], [3.9, 1.3, 30.03], [3.87, 3.95, 30.03], [1.28, 9.24, 0.27], [1.31, 6.6, 0.27], [4.97, 5.3, 1.13], [2.8, 7.95, 1.13], [2.38, 5.3, 29.16], [0.21, 7.95, 29.16], [3.9, 6.6, 30.03], [3.87, 9.24, 30.03], [6.46, 9.24, 0.27], [6.49, 6.6, 0.27], [10.15, 5.3, 1.13], [7.99, 7.95, 1.13], [7.56, 5.3, 29.16], [5.4, 7.95, 29.16], [9.08, 6.6, 30.03], [9.05, 9.24, 30.03], [6.46, 14.54, 0.27], [6.49, 11.89, 0.27], [10.15, 10.6, 1.13], [7.99, 13.24, 1.13], [7.56, 10.6, 29.16], [5.4, 13.24, 29.16], [9.08, 11.89, 30.03], [9.05, 14.54, 30.03], [4.31, 1.72, 2.19], [3.47, 4.37, 2.19], [1.73, 2.61, 2.88], [0.87, 5.26, 2.88], [2.38, 4.36, 3.92], [0.22, 1.72, 3.92], [3.85, 0.36, 4.8], [3.93, 3.0, 4.8], [1.34, 0.5, 5.32], [1.27, 3.14, 5.32], [2.82, 1.78, 6.18], [4.97, 4.43, 6.18], [4.32, 0.89, 7.24], [3.47, 3.53, 7.24], [0.87, 4.41, 7.94], [1.75, 1.77, 7.95], [2.38, 3.53, 8.97], [0.22, 0.88, 8.96], [3.86, 4.82, 9.82], [3.94, 2.17, 9.93], [1.35, 4.95, 10.36], [1.28, 2.31, 10.39], [2.77, 0.91, 11.21], [5.08, 3.64, 11.11], [3.48, 2.83, 12.37], [4.29, 0.07, 12.28], [0.87, 3.57, 13.0], [1.7, 0.96, 12.97], [0.2, 5.29, 14.03], [2.25, 2.59, 14.16], [3.86, 1.34, 14.89], [3.82, 3.99, 14.83], [1.23, 3.97, 15.46], [1.26, 1.31, 15.46], [2.79, 5.29, 16.29], [4.95, 2.63, 16.29], [4.3, 0.92, 17.34], [3.44, 3.56, 17.31], [1.7, 0.02, 18.03], [0.85, 2.68, 18.04], [0.2, 0.93, 19.09], [2.36, 3.58, 19.08], [3.91, 4.94, 19.94], [3.83, 2.29, 19.94], [1.24, 4.8, 20.46], [1.32, 2.15, 20.46], [4.95, 3.52, 21.34], [2.8, 0.87, 21.34], [4.31, 1.76, 22.37], [3.44, 4.41, 22.37], [0.85, 3.53, 23.08], [1.72, 0.88, 23.08], [0.21, 1.78, 24.12], [2.37, 4.42, 24.12], [3.92, 0.49, 24.98], [3.84, 3.14, 24.98], [1.25, 0.35, 25.51], [1.33, 3.0, 25.51], [4.96, 4.36, 26.38], [2.8, 1.71, 26.38], [3.45, 5.26, 27.42], [4.31, 2.61, 27.42], [0.87, 4.37, 28.11], [1.72, 1.72, 28.11], [4.31, 7.02, 2.19], [3.47, 9.67, 2.19], [1.73, 7.91, 2.88], [0.87, 10.55, 2.88], [2.38, 9.66, 3.92], [0.22, 7.01, 3.92], [3.85, 5.65, 4.8], [3.93, 8.3, 4.79], [1.34, 5.79, 5.32], [1.27, 8.44, 5.32], [2.81, 7.08, 6.17], [4.97, 9.72, 6.18], [4.33, 6.19, 7.22], [3.46, 8.83, 7.22], [0.86, 9.71, 7.93], [1.74, 7.06, 7.93], [2.38, 8.81, 8.96], [0.23, 6.17, 8.96], [3.84, 10.12, 9.84], [3.93, 7.47, 9.84], [1.34, 10.25, 10.37], [1.26, 7.6, 10.36], [2.81, 6.24, 11.23], [4.97, 8.89, 11.22], [3.46, 7.99, 12.28], [4.32, 5.32, 12.27], [0.88, 8.88, 12.96], [1.71, 6.22, 12.96], [0.18, 10.56, 14.02], [2.37, 7.93, 14.02], [3.9, 6.64, 14.88], [3.86, 9.28, 14.88], [1.27, 9.27, 15.42], [1.3, 6.63, 15.42], [2.79, 10.56, 16.31], [4.96, 7.94, 16.29], [4.3, 6.21, 17.33], [3.45, 8.85, 17.34], [1.71, 5.33, 18.03], [0.85, 7.97, 18.03], [0.2, 6.22, 19.08], [2.36, 8.87, 19.09], [3.91, 10.23, 19.94], [3.83, 7.58, 19.94], [1.24, 10.09, 20.47], [1.32, 7.45, 20.46], [4.95, 8.81, 21.34], [2.8, 6.16, 21.34], [4.31, 7.05, 22.37], [3.44, 9.7, 22.37], [0.85, 8.82, 23.08], [1.72, 6.18, 23.08], [0.21, 7.07, 24.12], [2.36, 9.72, 24.13], [3.92, 5.78, 24.98], [3.84, 8.43, 24.99], [1.25, 5.64, 25.51], [1.33, 8.29, 25.51], [4.96, 9.65, 26.38], [2.8, 7.01, 26.38], [3.45, 10.55, 27.42], [4.31, 7.9, 27.42], [0.87, 9.66, 28.11], [1.72, 7.02, 28.11], [9.49, 7.02, 2.19], [8.65, 9.67, 2.19], [6.91, 7.9, 2.88], [6.05, 10.55, 2.88], [7.56, 9.66, 3.92], [5.4, 7.01, 3.92], [9.03, 5.65, 4.8], [9.12, 8.3, 4.8], [6.52, 5.79, 5.32], [6.44, 8.44, 5.32], [8.0, 7.08, 6.17], [10.15, 9.73, 6.18], [9.51, 6.19, 7.22], [8.64, 8.84, 7.23], [6.05, 9.72, 7.94], [6.93, 7.07, 7.93], [7.57, 8.83, 8.96], [5.4, 6.2, 8.94], [9.04, 10.11, 9.85], [9.13, 7.47, 9.85], [6.52, 10.26, 10.36], [6.44, 7.61, 10.36], [8.0, 6.26, 11.23], [10.16, 8.89, 11.24], [8.64, 7.99, 12.28], [9.49, 5.33, 12.28], [6.05, 8.89, 12.96], [6.89, 6.24, 12.95], [5.37, 10.59, 14.02], [7.55, 7.95, 14.02], [9.06, 6.64, 14.89], [9.03, 9.3, 14.89], [6.44, 9.29, 15.42], [6.48, 6.65, 15.42], [7.96, 10.59, 16.29], [10.09, 7.94, 16.33], [9.46, 6.22, 17.36], [8.61, 8.87, 17.35], [6.88, 5.32, 18.02], [6.03, 7.98, 18.03], [5.38, 6.22, 19.08], [7.53, 8.88, 19.1], [9.09, 10.24, 19.94], [9.01, 7.59, 19.94], [6.42, 10.1, 20.47], [6.5, 7.45, 20.46], [10.13, 8.81, 21.34], [7.98, 6.16, 21.34], [9.49, 7.05, 22.37], [8.62, 9.7, 22.37], [6.03, 8.82, 23.08], [6.9, 6.18, 23.08], [5.39, 7.07, 24.12], [7.55, 9.72, 24.12], [9.1, 5.78, 24.98], [9.02, 8.43, 24.99], [6.43, 5.64, 25.51], [6.51, 8.29, 25.51], [10.14, 9.65, 26.38], [7.99, 7.01, 26.38], [8.64, 10.55, 27.42], [9.49, 7.9, 27.42], [6.05, 9.66, 28.11], [6.9, 7.02, 28.11], [9.49, 12.31, 2.19], [8.65, 14.96, 2.19], [6.91, 13.2, 2.88], [6.05, 15.85, 2.88], [7.56, 14.96, 3.92], [5.4, 12.31, 3.92], [9.03, 10.94, 4.8], [9.12, 13.59, 4.79], [6.52, 11.08, 5.32], [6.45, 13.73, 5.32], [8.0, 12.36, 6.16], [10.16, 15.02, 6.16], [9.51, 11.48, 7.22], [8.65, 14.12, 7.21], [6.05, 15.01, 7.93], [6.92, 12.36, 7.92], [7.6, 14.12, 8.93], [5.41, 11.47, 8.96], [9.04, 15.4, 9.84], [9.12, 12.75, 9.84], [6.53, 15.55, 10.35], [6.48, 12.9, 10.33], [8.0, 11.53, 11.23], [10.14, 14.17, 11.22], [8.64, 13.28, 12.27], [9.5, 10.63, 12.28], [6.04, 14.18, 12.94], [6.88, 11.53, 12.95], [5.4, 15.91, 14.02], [7.54, 13.23, 14.01], [9.06, 11.94, 14.88], [9.04, 14.59, 14.88], [6.43, 14.59, 15.4], [6.46, 11.94, 15.41], [7.97, 15.87, 16.29], [10.14, 13.22, 16.29], [9.48, 11.5, 17.33], [8.62, 14.15, 17.33], [6.88, 10.63, 18.03], [6.03, 13.27, 18.02], [5.38, 11.52, 19.09], [7.54, 14.17, 19.08], [9.09, 15.53, 19.94], [9.02, 12.88, 19.94], [6.42, 15.39, 20.46], [6.5, 12.74, 20.46], [10.13, 14.1, 21.34], [7.98, 11.46, 21.34], [9.49, 12.35, 22.37], [8.62, 15.0, 22.37], [6.03, 14.12, 23.08], [6.9, 11.47, 23.08], [5.39, 12.36, 24.12], [7.55, 15.01, 24.12], [9.1, 11.08, 24.98], [9.02, 13.73, 24.99], [6.43, 10.94, 25.51], [6.51, 13.59, 25.51], [10.14, 14.95, 26.38], [7.99, 12.3, 26.38], [8.64, 15.85, 27.42], [9.49, 13.2, 27.42], [6.05, 14.96, 28.11], [6.9, 12.31, 28.11], [3.82, 3.54, 12.96]]}, "run_times": ["search for forms and paths on the learned potential PET-MAD (289 atoms): 5,875 s on 16 vCPUs (AMD EPYC).", "r²SCAN relaxations of forms, paths and saddles in the DFT code, 38 runs (289 atoms): 28 to 75 s each on one H100.", "search for forms and paths on the learned potential PET-MAD, 7 runs (241 to 289 atoms): 2 to 3,423 s each on 8 vCPUs (AMD EPYC, Intel Xeon).", "r²SCAN single point, with a search for lower electronic states, in the DFT code, 14 runs (240 to 289 atoms): 26 to 45 s each on one H100.", "HSE06 stresses of the perfect crystal, for its lattice, in the DFT code (12 atoms): 42 s on 16 vCPUs (AMD EPYC).", "HSE06 single point, with a search for lower electronic states, in the DFT code, 7 runs (241 to 289 atoms): 80 to 131 s each on one H100.", "r²SCAN electronic permittivity of the perfect crystal (12 atoms): 29 s on 16 vCPUs (AMD EPYC).", "DD-PBE0 stresses of the perfect crystal, for its lattice, in the DFT code (12 atoms): 34 s on 16 vCPUs (AMD EPYC).", "DD-PBE0 single point, with a search for lower electronic states, in the DFT code, 7 runs (241 to 289 atoms): 93 to 144 s each on one H100.", "PBEsol stresses of the perfect crystal, for its lattice, in the DFT code (12 atoms): 10 s on 16 vCPUs (AMD EPYC).", "PBEsol single point, with a search for lower electronic states, in the DFT code, 6 runs (241 to 289 atoms): 18 to 31 s each on one H100.", "r²SCAN single point, with a search for lower electronic states, in the DFT code (288 atoms): 37 s on one H200.", "PBEsol single point, with a search for lower electronic states, in the DFT code, 2 runs (240 to 288 atoms): 21 to 22 s each on one H200.", "r²SCAN band edges of the perfect crystal (12 atoms): 5 s on 16 vCPUs (AMD EPYC).", "HSE06 band edges of the perfect crystal (12 atoms): 14 s on 16 vCPUs (AMD EPYC).", "DD-PBE0 band edges of the perfect crystal (12 atoms): 16 s on 16 vCPUs (AMD EPYC).", "PBEsol band edges of the perfect crystal (12 atoms): 4 s on 16 vCPUs (AMD EPYC).", "r²SCAN relaxations of forms, paths and saddles in the DFT code, 34 runs (241 atoms): 134 to 5,924 s each on 16 vCPUs (AMD EPYC 9755, Intel Xeon 6975P-C, Intel Xeon Platinum 8375C, Intel Xeon Platinum 8488C).", "HSE06 single point, with a search for lower electronic states, in the DFT code (240 atoms): 86 s on one H200.", "DD-PBE0 single point, with a search for lower electronic states, in the DFT code (240 atoms): 99 s on one H200."]}